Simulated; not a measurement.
{"formula": "Pt2VGa", "space_group": "P4/mmm", "property": "relaxed structure and formation energy", "method": {"name": "r²SCAN", "program": "our DFT code", "known_error": "On magnetic metals in our tests, it missed measured formation enthalpies by 0.08 eV per atom and volumes by 2% on average. Its competing phases and elements may have used any of our builds. Put on one zero, their energies agreed within 0.13 meV per atom in nine of ten, but about one magnetic run in fifty ended in another state."}, "notes": ["A learned potential took the relaxation's first steps, and DFT finished it. No distortion of lower symmetry was looked for, except any that an order of spins or orbitals brings, so the crystal may be unstable against one.", "The values with spin–orbit coupling rest on a further run, with no atom moved and the spins started along c. All the others leave it out. In our tests on six compounds, our DFT code and VASP differed by 0.01 eV per atom on average in the coupling's effect on the formation energy.", "The hull is built from a list of measured and predicted phases of these elements, in the same method. Most of those were relaxed by a learned potential and then loosely by DFT, which in a few left the potential's cell as it was.", "In our tests the cohesive energies of 22 transition metals missed by 0.4 eV per atom on average, and a compound carries its elements' errors in proportion.", "The states at the Fermi level are averaged over about 0.1 eV.", "The formation energy is relative to fcc Pt, bcc V and α-Ga.", "r²SCAN can give a metal moments that are too large, or that the real one lacks, and can choose the wrong order."], "structure": {"cell": {"a": 2.801, "c": 7.451}, "sites": [["Pt", "2g", 0, 0, 0.2585], ["V", "1c", 0.5, 0.5, 0], ["Ga", "1d", 0.5, 0.5, 0.5]], "relaxed_in": "r²SCAN", "before_relaxation": {"source": "a calculated one from the Alexandria database", "space_group": "P4/mmm", "cell": {"a": 2.783, "c": 7.626}, "sites": [["Pt", "2g", 0, 0, 0.2455], ["V", "1c", 0.5, 0.5, 0], ["Ga", "1d", 0.5, 0.5, 0.5]]}}, "values": {"formation_energy_eV_per_atom": -0.623, "energy_above_hull_meV_per_atom": 70, "cohesive_energy_eV_per_atom": 5.34, "band_gap_eV": 0.0, "states_at_fermi_level_per_eV_per_atom": 0.34, "unenhanced_sommerfeld_coefficient_mJ_per_K2_per_mol_of_atoms": 0.81, "density_g_per_cm3": 14.51, "volume_Å3_per_atom": 14.61, "magnetic_order": "antiferromagnetic", "kind_of_order_is_decided_in_this_method": true, "net_moment_μB_per_formula_unit": 0.0, "formation_energy_with_spin_orbit_eV_per_atom": -0.599, "band_gap_with_spin_orbit_eV": 0.0, "states_at_fermi_level_with_spin_orbit_per_eV_per_atom": 0.35, "dimensions_of_bonding": 3, "is_polar": false, "nearest_neighbours_Å": {"Pt–Ga": 2.68, "Pt–V": 2.76}, "neighbours": {"Pt": "4 Ga at 2.68 Å, 4 V at 2.76 Å and 4 Pt at 2.80 Å [cuboctahedron]", "V": "8 Pt at 2.76 Å and 4 V at 2.80 Å [cuboctahedron]", "Ga": "8 Pt at 2.68 Å and 4 Ga at 2.80 Å [cuboctahedron]"}, "shortest_distances_of_other_pairs_Å": {"V–Ga": 3.73}, "lowest_mixture_of_other_formulas": [{"formula": "PtGa", "space_group": "P6_3/mmc", "share_of_atoms": 0.5, "formation_energy_eV_per_atom": -0.708, "structure_is_from": "Alexandria"}, {"formula": "VPt", "space_group": "Pmma", "share_of_atoms": 0.5, "formation_energy_eV_per_atom": -0.678, "structure_is_from": "the Materials Project"}], "energy_above_that_mixture_meV_per_atom": 70}, "notes_on_the_results": {"notes": ["Another structure of this formula, one built by analogy in space group Fm-3m, lies 103 meV per atom above the crystal."]}, "run_times": {"relaxation_and_ground_state": ["The learned potential PET-OMat, first guess at the structure, which DFT may not use (4 atoms): 7 s on 4 vCPUs (AMD EPYC).", "Our DFT code, r²SCAN single point, 13 runs: from 6 s (4 atoms, 800 k-points, spin-polarised, light settings) to 26 s (8 atoms, 400 k-points, spin-polarised, light settings) on 4 vCPUs, summing to 2.8 min.", "Our DFT code, r²SCAN single point, 4 runs (spin-polarised): from 10 s (8 atoms, 2,304 k-points) to 59 s (16 atoms, 1,152 k-points) on 16 vCPUs, summing to 95 s.", "Our DFT code, r²SCAN relaxation, 2 runs (4 atoms, 726 k-points, spin-polarised, 6 steps): 29 to 42 s each on 4 vCPUs (Intel Xeon).", "Our DFT code, r²SCAN relaxation, 3 runs (spin-polarised, 5 steps): from 13 s (8 atoms, 384 k-points) to 35 s (16 atoms, 200 k-points) on 16 vCPUs (Intel Xeon), summing to 65 s.", "Our DFT code, r²SCAN single point with band energies (8 atoms, 2,304 k-points, bands at 175 k-points, spin-polarised): 23 s on 16 vCPUs (AMD EPYC).", "Our DFT code, r²SCAN single point with density of states (8 atoms, 144 k-points, 1,152-point k-mesh for the density of states, spin-polarised): 34 s on 4 vCPUs (Intel Xeon).", "Our DFT code, r²SCAN+SOC single point with density of states (8 atoms, 144 k-points, 1,152-point k-mesh for the density of states): 17 s on 16 vCPUs (AMD EPYC).", "Together these used 72 vCPU-minutes."]}}